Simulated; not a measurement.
{"formula": "Y8SnBi5", "space_group": "I-4", "property": "relaxed structure and formation energy", "method": {"name": "r²SCAN+rVV10", "program": "dft", "known_error": "On compounds with a large volume per atom in our tests, it missed measured formation enthalpies by 0.06 eV per atom and volumes by 1.7% on average. Its competing phases and elements may have used any of our builds. Put on one zero, their energies agreed within 0.13 meV per atom in nine of ten, but about one magnetic run in fifty ended in another state."}, "notes": ["A learned potential took the relaxation's first steps, and DFT finished it. No distortion of lower symmetry was looked for, except any that an order of spins or orbitals brings, so the crystal may be unstable against one.", "The values with spin–orbit coupling rest on a further run, with no atom moved and the spins started along c. All the others leave it out. In our tests on four compounds of Pb, formation energies lay 0.12 eV per atom below measured enthalpies on average without the coupling, and 0.03 below with it.", "The hull is built from a list of measured and predicted phases of these elements, in the same method. Most of those were relaxed by a learned potential and then loosely by DFT, which in a few left the potential's cell as it was.", "In our tests the cohesive energies of 22 transition metals missed by 0.4 eV per atom on average, and a compound carries its elements' errors in proportion.", "Without spin–orbit coupling, which lowers free atoms of Tl, Pb, Bi and Po, the cohesive energy is too high.", "The states at the Fermi level are averaged over about 0.1 eV.", "A label such as Y1 counts that element's sites, in the structure's order.", "The formation energy is relative to hcp Y (ferromagnetic in r²SCAN+rVV10, unlike the real metal; the moments lower that metal by about 40 meV per Y atom), grey Sn and rhombohedral Bi.", "Our list of phases has no other structure of this formula, so none was compared.", "r²SCAN+rVV10 can give a metal moments that are too large, or that the real one lacks, and can choose the wrong order."], "values": {"formation_energy_eV_per_atom": -0.957, "energy_above_hull_meV_per_atom": 41, "cohesive_energy_eV_per_atom": 4.6, "band_gap_eV": 0.0, "states_at_fermi_level_per_eV_per_atom": 0.43, "unenhanced_sommerfeld_coefficient_mJ_per_K2_per_mol_of_atoms": 1.0, "density_g_per_cm3": 7.63, "volume_Å3_per_atom": 29.14, "magnetic_order": "ferromagnetic", "kind_of_order_is_decided_in_this_method": true, "net_moment_μB_per_formula_unit": 4.98, "formation_energy_with_spin_orbit_eV_per_atom": -0.935, "band_gap_with_spin_orbit_eV": 0.0, "states_at_fermi_level_with_spin_orbit_per_eV_per_atom": 0.41, "dimensions_of_bonding": 3, "is_polar": false, "nearest_neighbours_Å": {"Y–Sn": 3.08, "Y–Bi": 3.13}, "neighbours": {"Y1": "5 Bi at 3.13 to 3.36 Å, 1 Sn at 3.30 Å and 3 Y (1 at 3.53, 1 at 3.54 and 1 at 3.60 Å)", "Y2": "1 Sn at 3.08 Å, 5 Bi at 3.13 to 3.37 Å and 3 Y (1 at 3.53, 1 at 3.60 and 1 at 3.67 Å)", "Sn": "8 Y (4 at 3.08 and 4 at 3.30 Å)", "Bi1": "8 Y (4 at 3.13 and 4 at 3.37 Å)", "Bi2": "8 Y at 3.13 to 3.36 Å"}, "lowest_mixture_of_other_formulas": [{"formula": "YBi", "space_group": "Fm-3m", "share_of_atoms": 0.429, "formation_energy_eV_per_atom": -1.141, "structure_is_from": "the Materials Project"}, {"formula": "Y5Bi3", "space_group": "Pnma", "share_of_atoms": 0.381, "formation_energy_eV_per_atom": -0.889, "structure_is_from": "the Materials Project"}, {"formula": "Y5Sn3", "space_group": "P6_3/mcm", "share_of_atoms": 0.191, "formation_energy_eV_per_atom": -0.895, "structure_is_from": "the Materials Project"}], "energy_above_that_mixture_meV_per_atom": 41}, "structure": {"cell": {"a": 9.326, "c": 9.38}, "sites": [["Y", "8g", 0.072, 0.1754, 0.2972], ["Y", "8g", 0.0736, 0.3176, 0.9481], ["Sn", "2a", 0, 0, 0], ["Bi", "2c", 0, 0.5, 0.25], ["Bi", "8g", 0.1225, 0.2508, 0.6225]], "relaxed_in": "r²SCAN+rVV10", "before_relaxation": {"source": "a calculated one from the Alexandria database", "space_group": "I-4", "cell": {"a": 9.385, "c": 9.418}, "sites": [["Y", "8g", 0.0712, 0.175, 0.2969], ["Y", "8g", 0.073, 0.3172, 0.9472], ["Sn", "2a", 0, 0, 0], ["Bi", "2c", 0, 0.5, 0.25], ["Bi", "8g", 0.1227, 0.2507, 0.6218]]}}, "run_times": {"relaxation_and_ground_state": ["The learned potential PET-MAD, first guess at the structure, which DFT may not use (14 atoms): 15 s on 4 vCPUs (AMD EPYC).", "r²SCAN+rVV10 single point, 2 runs (14 atoms): 16 s (96 k-points, light settings) and 19 s (3×3×3 k-mesh, spin-polarised) on 4 vCPUs (AMD EPYC).", "r²SCAN+rVV10 single point, 10 runs (spin-polarised): from 12 s (14 atoms, 96 k-points, light settings) to 3.5 min (28 atoms, 108 k-points) on 16 vCPUs (AMD EPYC), summing to 9.4 min.", "r²SCAN+rVV10 relaxation, 2 runs (spin-polarised): 34 s (14 atoms, 96 k-points, 4 steps) and 6.0 min (28 atoms, 60 k-points, 5 steps) on 16 vCPUs (AMD EPYC).", "r²SCAN+rVV10 single point, 4 runs (14 atoms, 96 k-points, spin-polarised, light settings): 2.7 to 7.5 min each on 16 vCPUs (AMD EPYC), summing to 23 min.", "r²SCAN+rVV10 single point with band energies, 2 runs (14 atoms, 6×6×6 k-mesh, spin-polarised): 31 s (bands at 3 k-points) and 76 s (bands at 89 k-points) on 16 vCPUs (AMD EPYC).", "r²SCAN+rVV10 single point with density of states (14 atoms, 4×4×4 k-mesh, 8×8×8 k-mesh for the density of states, spin-polarised): 35 s on 16 vCPUs (AMD EPYC).", "r²SCAN+rVV10+SOC single point with density of states (14 atoms, 4×4×4 k-mesh, 8×8×8 k-mesh for the density of states): 3.6 min on 16 vCPUs (AMD EPYC).", "Together these used 12 vCPU-hours."]}}